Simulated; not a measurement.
{"formula": "Pt3Ag2", "space_group": "R-3m", "property": "Bader charges", "method": {"name": "r²SCAN, with Bader's analysis of the density", "program": "our DFT code", "known_error": "In our tests on over 100 crystals, our DFT code's and VASP's mean charges of an element differed by 0.01 e in the median, and by about 0.3 e at most, in perchlorates, where our DFT code's match a calculation with all the electrons."}, "notes": ["Sites are numbered by element in the order of the structure's list, and are given only where an element's atoms differ by 0.05 e or more.", "A Bader charge is not an oxidation state: in a salt it's usually smaller, and in an alloy it also counts how the atoms share the space.", "Our own script averages the atoms' charges, and gives any maximum of the density on a bond between two like atoms of a non-metal or metalloid to those atoms.", "Electrons between the atoms, as in an electride, count as an atom's unless the density has a maximum there.", "The values leave out spin–orbit coupling."], "values": {"mean_charges_e": {"Pt": -0.15, "Ag": 0.22}, "charges_of_unlike_sites_e": {"Pt1": -0.22, "Pt2": -0.11}, "mean_basin_volumes_Å3": {"Pt": 16.7, "Ag": 14.6}}, "structure": {"cell": {"a": 2.774, "c": 35.715}, "sites": [["Pt", "3a", 0, 0, 0], ["Pt", "6c", 0, 0, 0.1998], ["Ag", "6c", 0, 0, 0.4003]], "relaxed_in": "r²SCAN", "starting_structure": "a calculated one from the Alexandria database"}, "ground_state": {"method": "r²SCAN", "program": "our DFT code", "energy_above_hull_meV_per_atom": 22, "magnetic_order": "none"}, "run_times": {"this_property": ["Our DFT code, r²SCAN single point with Bader charges (5 atoms, 1,323 k-points): 14 s on 4 vCPUs (AMD EPYC)."]}}